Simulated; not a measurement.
{"formula": "CaWO4", "space_group": "I4_1/a", "property": "the band gap in LAK, TASK, mTASK or HLE17, semilocal stand-ins for a hybrid", "method": {"name": "a meta-GGA made for gaps, starting from the crystal as relaxed in r²SCAN", "program": "VASP 6.6.1", "settings": {"functional": "mTASK"}, "run_in": "mTASK", "in_general": "Each meta-GGA is self-consistent on the ground state's structure and magnetic order, without spin–orbit coupling. In our tests against measured gaps, mean errors for s–p semiconductors and wide-gap insulators were: TASK +0.1 and −0.5 eV, mTASK +0.4 and +0.5, LAK −0.2 and −2.4, HLE17 −0.3 and −1.7, and r²SCAN −0.6 and −2.5. All were low for oxides with empty d shells, and TASK averaged −0.7 in oxides and fluorides. VASP gives the levels, and our own scripts find the band edges. Any check in GPAW calls Libxc through a wrapper of our own for LAK and HLE17, and makes some of its PAW files afresh."}, "values": {"band_gap_in_mTASK_in_eV": 5.36, "excess_of_the_least_direct_gap_over_the_band_gap_in_mTASK_in_eV": 0}, "structure": {"origin_choice": 2, "cell": {"a": 5.241, "c": 11.345}, "sites": [["Ca", "4a", 0, 0.25, 0.125], ["W", "4b", 0, 0.25, 0.625], ["O", "16f", 0.1539, 0.0086, 0.7109]], "relaxed_in": "r²SCAN", "starting_structure": "a measured one from the Crystallography Open Database"}, "notes_on_the_results": {"notes": ["Band gap in mTASK, by VASP, on the structure that r²SCAN gave: 5.36 eV, direct, at Γ.", "Band gap in r²SCAN itself, by our DFT code in the ground state: 4.60 eV, direct, at Γ."]}, "run_times": {"this_calculation": ["VASP, mTASK ground state and band-edge search (12 atoms, 75 k-points): 2.9 min on 16 vCPUs (AMD EPYC)."]}}